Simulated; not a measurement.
{"property": "segregation of a dopant, solute or vacancy to a planar fault", "host": "Ag", "host_structure": "fcc", "fault": "coherent twin boundary on (1 1 1)", "guest": "Co on a site of Ag", "series": ["Guests on sites of Ag at the coherent twin boundary on (1 1 1) in fcc Ag"], "definition": "A segregation energy is that of the cell with the guest at a site, less that with it at the reference, 7.1 Å from the fault's middle. A negative one means that the fault binds the guest.", "method": "r²SCAN, with plane waves and PAW, in a fixed periodic cell of 168 sites, in which the faults lie 17 Å apart and the guest 10.1 Å from its images. The learned potential PET-MAD, which knows no charge, relaxed 12 starts, with the guest or its neighbours pushed off each site. r²SCAN relaxed every atom, from each ideal site, keeping each start's symmetry. The plane waves faded out smoothly about a cutoff of 510 eV, with Gaussian smearing of 0.2 eV, and energies are taken to zero width. It was relaxed on 4×4×1 k-points, and its energy is on 6×6×2. The DFT code's search for lower electronic states ran on each final structure, on the coarser mesh, and included magnetic ones. PBEsol and RPBE repeated the main sites as single points on r²SCAN's structures, at 390 and 390 eV. The structures were scaled by 0.988 for PBEsol and 1.026 for RPBE, which brings the pure host to that functional's own volume. There is no spin–orbit coupling, and no vibration or temperature. Neighbours are listed out to 3.54 Å, or to 1.22 times the nearest one's distance if that is more.", "known_errors": "No segregation energy has been checked directly. The changes that they imply in an intrinsic fault's energy missed their check against four measured alloys of Cu and Ag, with 5 to 10% of solute: all fell, as measured, but the median error was 75% (8 mJ/m²), and the three of Cu fell too far. Wider or longer cells, or denser k-meshes, moved the energies of ten substitutional solutes in nonmagnetic elemental metals by 0.005 eV (5%) on average, and at most by 0.02. Larger cells weren't tried in compounds. A search with three times the starts and no symmetry changed one of 13 cases drawn at random, none of them an interstitial, by over 0.01 eV. That was Ni in TiN, by 0.06, which can leave its site in several directions. A metal's expansion is an estimate, corrected by the finer mesh's stress and a guessed stiffness, and can differ by 0.05 Å from its relaxed structure's.", "doubts": ["Some of these results are doubtful; see the notes after them."], "segregation_energy_on_the_site_nearest_the_fault's_middle_eV": {"r2SCAN": 0.08, "PBEsol": 0.046, "RPBE": 0.06}, "agreement": "The methods agree on the sign. They span 0.034, or 55% of their mean size.", "lowest_site_near_the_fault": {"height_ang": -2.37, "segregation_energy_eV": {"r2SCAN": 0.005, "PBEsol": 0.016, "RPBE": 0.005}}, "sites": [{"height_ang": 0.0, "segregation_energy_eV": {"r2SCAN": 0.08, "PBEsol": 0.046, "RPBE": 0.06}, "r2SCAN": {"without_the_guest": {"stacking": "hexagonal", "neighbours_ang": "12 Ag at 2.905", "bader_charge_e": 0.0}, "neighbours_ang": "6 Ag at 2.854, 6 Ag at 2.867", "move_off_the_site_ang": 0.0, "bader_charge_e": 0.31, "moment_muB": 2.0}}, {"height_ang": -2.37, "segregation_energy_eV": {"r2SCAN": 0.005, "PBEsol": 0.016, "RPBE": 0.005}, "r2SCAN": {"without_the_guest": {"stacking": "cubic", "neighbours_ang": "12 Ag at 2.904", "bader_charge_e": 0.0}, "neighbours_ang": "6 Ag at 2.861, 6 Ag at 2.866", "move_off_the_site_ang": 0.0, "bader_charge_e": 0.32, "moment_muB": 2.02, "segregation_on_the_coarser_mesh_eV": 0.004}}, {"height_ang": -4.75, "segregation_energy_eV": {"r2SCAN": 0.0}, "r2SCAN": {"without_the_guest": {"stacking": "cubic", "neighbours_ang": "12 Ag at 2.903", "bader_charge_e": 0.0}, "neighbours_ang": "6 Ag at 2.860, 6 Ag at 2.866", "move_off_the_site_ang": 0.0, "bader_charge_e": 0.32, "moment_muB": 2.02, "segregation_on_the_coarser_mesh_eV": 0.0}}, {"height_ang": -7.12, "role": "the reference", "stands_at_eV": 0.0, "r2SCAN": {"without_the_guest": {"stacking": "cubic", "neighbours_ang": "12 Ag at 2.903", "bader_charge_e": 0.0}, "neighbours_ang": "6 Ag at 2.859, 6 Ag at 2.866", "move_off_the_site_ang": 0.0, "bader_charge_e": 0.32, "moment_muB": 2.02}}], "change_in_the_fault's_energy_for_each_percent_of_those_sites_mJ_per_m2": {"about": "It's an estimate for dilute guests spread at random, with no segregation. One part sums the energies on the 3 atomic planes of Ag nearest the fault, and is uncertain by about 0.3, from the reference alone. The other is from the clean fault's energies in the DFT code under biaxial strains of ±2%, as each per cent changes the lattice by −0.085%, taken as alike along all axes.", "r2SCAN": 1.9, "its_parts": {"from_the_sites": 2.0, "from_the_lattice": -0.1}}, "relaxation_volume_at_the_reference_from_the_cell's_pressure_r2SCAN_ang3": -4.4, "clean_fault_r2SCAN": {"energy_mJ_per_m2": 9.2, "expansion_along_the_normal_ang": 0.01, "volume_for_each_site_ang3": 17.31}, "perfect_crystal_r2SCAN": {"space_group": "Fm-3m (225)", "unstrained_cell_to_which_the_indices_refer": {"a_ang": 4.105, "b_ang": 4.105, "c_ang": 4.105, "alpha": 90.0, "beta": 90.0, "gamma": 90.0}, "bulk_modulus_at_fixed_shape_and_sites_GPa": 103}, "structures_r2SCAN": {"about": "The atoms are those nearest the guest, in Å from it, with z along the fault's normal.", "cell_ang": [[8.708, -5.028, 0.0], [0.0, 10.055, 0.0], [0.0, 0.0, 33.204]], "at_a_height_of_0.0_ang": ["Co 0.000 0.000 0.000", "Ag 1.424 2.473 0.000", "Ag 2.854 -0.004 0.000", "Ag -1.430 -2.470 0.000", "Ag 1.430 -2.470 0.000", "Ag -2.854 -0.004 0.000", "Ag -1.424 2.473 0.000", "Ag 1.431 0.826 -2.343", "Ag 1.431 0.826 2.343", "Ag 0.000 -1.652 -2.343", "Ag 0.000 -1.652 2.343", "Ag -1.431 0.826 -2.343", "Ag -1.431 0.826 2.343", "Ag -2.909 -1.679 -2.372", "Ag -2.909 -1.679 2.372", "Ag 2.909 -1.679 -2.372", "Ag 2.909 -1.679 2.372", "Ag 0.000 3.359 -2.372", "Ag 0.000 3.359 2.372", "Ag 2.895 3.348 -2.365", "Ag 2.895 3.348 2.365", "Ag 4.347 0.833 -2.365", "Ag 4.347 0.833 2.365", "Ag -1.452 -4.181 -2.365", "Ag -1.452 -4.181 2.365", "Ag 1.452 -4.181 -2.365", "Ag 1.452 -4.181 2.365", "Ag -4.347 0.833 -2.365", "Ag -4.347 0.833 2.365", "Ag -2.895 3.348 -2.365"], "at_the_reference": ["Co 0.000 0.000 0.000", "Ag 1.431 0.826 -2.332", "Ag 0.000 -1.653 -2.332", "Ag -1.431 0.826 -2.332", "Ag -1.431 -0.826 2.334", "Ag 1.431 -0.826 2.334", "Ag 0.000 1.652 2.334", "Ag 1.433 2.482 0.001", "Ag 2.866 0.000 0.001", "Ag -1.433 -2.482 0.001", "Ag 1.433 -2.482 0.001", "Ag -2.866 0.000 0.001", "Ag -1.433 2.482 0.001", "Ag -2.907 -1.678 -2.366", "Ag 2.907 -1.678 -2.366", "Ag 0.000 3.356 -2.366", "Ag 2.907 1.678 2.368", "Ag 0.000 -3.356 2.368", "Ag -2.907 1.678 2.368", "Ag -1.451 -0.838 -4.725", "Ag 1.451 -0.838 -4.725", "Ag 0.000 1.675 -4.725", "Ag 1.451 0.838 4.727", "Ag 0.000 -1.675 4.727", "Ag -1.451 0.838 4.727", "Ag 2.897 3.349 -2.362", "Ag 4.348 0.834 -2.362", "Ag -1.452 -4.183 -2.362", "Ag 1.452 -4.183 -2.362", "Ag -4.348 0.834 -2.362"]}, "notes_on_the_results": {"doubts": ["In r²SCAN the DFT code warned of lowered_symmetry.", "In RPBE the DFT code warned of lowered_symmetry."]}, "run_times": ["r²SCAN relaxation of the perfect crystal, in the DFT code (1 atoms): 11 s on 8 vCPUs (AMD EPYC).", "r²SCAN relaxation of a fault, with single points of it and of the perfect crystal, in the DFT code (14 atoms): 282 s on 16 vCPUs (AMD EPYC).", "a search of a guest's sites and forms on the learned potential PET-MAD (168 atoms): 38 s on 16 vCPUs (AMD EPYC).", "r²SCAN runs of the wide cell without a guest, in the DFT code, 2 runs (168 atoms): 127 to 309 s each on 16 vCPUs (AMD EPYC, AMD EPYC 9755).", "r²SCAN relaxation and single point of a guest at one site, in the DFT code, 4 runs (168 atoms): 81 to 160 s each on one H100.", "PBEsol search for the perfect crystal's volume, in the DFT code (1 atoms): 5 s on 8 vCPUs (AMD EPYC).", "PBEsol single points on r²SCAN's structures, in the DFT code, 3 runs (168 atoms): 1,074 to 2,432 s each on 16 vCPUs (AMD EPYC, Intel Xeon, Intel Xeon 6975P-C).", "RPBE search for the perfect crystal's volume, in the DFT code (1 atoms): 6 s on 8 vCPUs (AMD EPYC).", "RPBE single points on r²SCAN's structures, in the DFT code, 2 runs (168 atoms): 1,294 to 4,239 s each on 16 vCPUs (AMD EPYC, Intel Xeon).", "RPBE single points on r²SCAN's structures, in the DFT code (168 atoms): 86 s on one H100."]}